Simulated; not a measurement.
{"formula": "Ca2Cu6P5", "space_group": "I4/mmm", "property": "surface energy and work function", "of": {"face": "(0 0 1)", "terminations": ["half a plane of Ca, with P at 1.19 Å beneath it as cut", "half a plane of Ca, with P at 1.06 Å beneath it as cut"]}, "method": {"name": "r²SCAN on a slab", "program": "dft", "known_error": "In our r²SCAN tests, work functions were 0.2 eV too low on average and up to 0.7 (37 faces of 16 crystals), and five elements' mean surface energies within 21% of measurement; compounds' are untested."}, "notes": ["The surface stress is rough: in our test on one face of a metal, it went from 0.8 to 1.9 N/m with the mesh and the thickness.", "The cut leaves half of one plane on each side, and a face that ends in a whole plane can have very different values.", "The cut breaks 25.2 Ca–P (3.01 to 3.06 Å), 12.6 Ca–Cu (3.07 Å) and 6.3 P–P (2.25 Å) bonds per nm², for the two new faces together.", "The slab's two sides differ, so its energy and stress are their means, and any pair of numbers is in the order of the terminations.", "The slab is bare and stoichiometric. A learned potential (PET-OMat) chose its cut and starting positions, from which r²SCAN relaxed it, with its middle held. A reconstruction may have been missed, and no other thickness was tried."], "values": {"mean_surface_energy_J_per_m2": 0.91, "work_function_eV": [2.59, 2.74], "mean_tensile_surface_stress_averaged_over_directions_N_per_m": 2.5, "outer_atoms_move_out_from_slab_middle_A": [{"Ca": -0.3}, {"Ca": -0.18}]}, "structure": {"cell": {"a": 3.984, "c": 24.501}, "sites": [["Ca", "4e", 0, 0, 0.149], ["Cu", "4d", 0, 0.5, 0.25], ["Cu", "8g", 0, 0.5, 0.0536], ["P", "2a", 0, 0, 0], ["P", "4e", 0, 0, 0.3024], ["P", "4e", 0, 0, 0.3944]], "relaxed_in": "r²SCAN", "starting_structure": "a calculated one from the Materials Project", "slab": {"atoms": 26, "thickness_A": 12.3, "surface_cell": {"a": 5.63, "b": 5.63, "gamma": 90.0}}}, "ground_state": {"method": "r²SCAN", "program": "dft", "energy_above_hull_meV_per_atom": 1, "magnetic_order": "none"}, "notes_on_the_results": {"notes": ["Another cut of this face gives 0.99 J/m², as the mean of its two sides."]}, "run_times": {"this_property": ["The learned potential PET-OMat, first guess at the structure, which DFT may not use (13 atoms): 14 s on 4 vCPUs (AMD EPYC).", "The learned potential PET-OMat, screening and relaxations of candidate slabs, 4 runs: from 30 s (at most 112 atoms, 1 face) to 4.4 min (at most 112 atoms, 13 faces) on 16 vCPUs, summing to 9.0 min.", "r²SCAN relaxation in a fixed cell (52 atoms, 20 k-points, cell with vacuum, 5 steps): 5 s on one H100 GPU.", "r²SCAN single point, 2 runs: 4.3 min (13 atoms, 1,050 k-points) and 7.4 min (52 atoms, 42 k-points, cell with vacuum) on 4 vCPUs (Intel Xeon).", "r²SCAN relaxation in a fixed cell, 3 runs (cell with vacuum): from 32 s (26 atoms, 49 k-points, 4 steps) to 69 s (39 atoms, 30 k-points, 6 steps) on 16 vCPUs (AMD EPYC), summing to 2.3 min.", "r²SCAN single point, 5 runs: from 33 s (26 atoms, 100 k-points, cell with vacuum) to 86 s (39 atoms, 70 k-points, cell with vacuum) on 16 vCPUs (AMD EPYC), summing to 4.6 min.", "Together these used 5.0 vCPU-hours and 5 s of an H100.", "These runs were for 4 cuts of its faces together."]}}